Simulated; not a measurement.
{"formula": "Ag7In2Ga2", "space_group": "C2/m", "property": "relaxed structure and formation energy", "method": {"name": "r²SCAN", "program": "dft", "known_error": "On alloys and other crystals with few anions or none in our tests, it missed measured formation enthalpies by 0.05 eV per atom and volumes by 1.5% on average. Its competing phases and elements may have used any of our builds. Put on one zero, their energies agreed within 0.13 meV per atom in nine of ten, but about one magnetic run in fifty ended in another state."}, "notes": ["A learned potential took the relaxation's first steps, and DFT finished it. No distortion of lower symmetry was looked for, except any that an order of spins or orbitals brings, so the crystal may be unstable against one.", "The hull is built from a list of measured and predicted phases of these elements, in the same method. Most of those were relaxed by a learned potential and then loosely by DFT, which in a few left the potential's cell as it was.", "In our tests the cohesive energies of 22 transition metals missed by 0.4 eV per atom on average, and a compound carries its elements' errors in proportion.", "The states at the Fermi level are averaged over about 0.1 eV.", "A label such as Ag1 counts that element's sites, in the structure's order.", "The formation energy is relative to fcc Ag, tetragonal In and α-Ga.", "Our list of phases has no other structure of this formula, so none was compared."], "structure": {"cell": {"a": 10.01, "b": 9.638, "c": 4.994, "beta": 121.15}, "sites": [["Ag", "2a", 0, 0, 0], ["Ag", "4i", 0.3996, 0, 0.6317], ["Ag", "8j", 0.1715, 0.2441, 0.1747], ["In", "4h", 0, 0.1844, 0.5], ["Ga", "4i", 0.2805, 0, 0.0122]], "relaxed_in": "r²SCAN", "before_relaxation": {"source": "a calculated one from the Alexandria database", "space_group": "C2/m", "cell": {"a": 10.134, "b": 9.621, "c": 5.061, "beta": 119.9}, "sites": [["Ag", "2a", 0, 0, 0], ["Ag", "4i", 0.3993, 0, 0.6303], ["Ag", "8j", 0.1723, 0.2434, 0.176], ["In", "4h", 0, 0.1903, 0.5], ["Ga", "4i", 0.2836, 0, 0.0199]]}}, "values": {"formation_energy_eV_per_atom": 0.025, "energy_above_hull_meV_per_atom": 66, "cohesive_energy_eV_per_atom": 2.75, "band_gap_eV": 0.0, "states_at_fermi_level_per_eV_per_atom": 0.26, "unenhanced_sommerfeld_coefficient_mJ_per_K2_per_mol_of_atoms": 0.6, "density_g_per_cm3": 9.05, "volume_Å3_per_atom": 18.74, "magnetic_order": "none", "dimensions_of_bonding": 3, "is_polar": false, "nearest_neighbours_Å": {"Ag–Ga": 2.68, "Ag–Ag": 2.77, "Ag–In": 2.9}, "neighbours": {"Ag1": "6 Ag (4 at 2.77 and 2 at 3.59 Å), 2 Ga at 2.78 Å and 4 In at 3.06 Å [distorted icosahedron]", "Ag2": "3 Ga (1 at 2.68, 1 at 2.72 and 1 at 2.74 Å), 9 Ag at 2.87 to 3.63 Å and 2 In at 3.37 Å", "Ag3": "2 Ga at 2.77 and 2.88 Å, 6 Ag at 2.77 to 3.25 Å and 3 In (1 at 2.90, 1 at 2.94 and 1 at 2.97 Å)", "In": "10 Ag at 2.90 to 3.37 Å, 2 Ga at 3.19 Å and 1 In at 3.55 Å", "Ga": "8 Ag at 2.68 to 2.88 Å and 2 In at 3.19 Å"}, "lowest_mixture_of_other_formulas": [{"formula": "Ag3In", "space_group": "Pmmn", "share_of_atoms": 0.727, "formation_energy_eV_per_atom": -0.054, "structure_is_by_analogy": true}, {"formula": "Ga", "share_of_atoms": 0.151}, {"formula": "Ag3Ga", "space_group": "R3", "share_of_atoms": 0.121, "formation_energy_eV_per_atom": -0.014, "structure_is_by_analogy": true}], "energy_above_that_mixture_meV_per_atom": 66}, "notes_on_the_results": {"notes": ["No lower state came from starting with parallel spins."]}, "run_times": {"relaxation_and_ground_state": ["The learned potential PET-MAD, first guess at the structure, which DFT may not use (11 atoms): 14 s on 4 vCPUs (Intel Xeon).", "r²SCAN single point, 2 runs (11 atoms): 17 s (168 k-points, light settings) and 19 s (45 k-points, spin-polarised) on 4 vCPUs (Intel Xeon).", "r²SCAN single point, 3 runs (11 atoms): from 8 s (168 k-points, spin-polarised, light settings) to 14 s (486 k-points) on 16 vCPUs (AMD EPYC), summing to 32 s.", "r²SCAN relaxation, 2 runs (11 atoms): 28 s (245 k-points, 5 steps) and 30 s (486 k-points, 7 steps) on 16 vCPUs.", "r²SCAN single point with band energies (11 atoms, 245 k-points, bands at 320 k-points): 19 s on 16 vCPUs (AMD EPYC).", "Together these used 32 vCPU-minutes."]}}